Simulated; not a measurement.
{"formula": "BaAg5Ga2", "space_group": "Immm", "property": "orbital make-up of the electronic states", "method": {"name": "r²SCAN, with Löwdin's projections of the states", "program": "our DFT code", "known_error": "In our tests on 61 crystals, our DFT code and VASP agreed within 0.05 eV on a centre and 1 point on a share nine times in ten, but another choice of orbitals often changes a share by 10 to 60% of itself, and typically moves a centre by 0.1 eV, or by 0.3 for an early metal's d and 0.7 for a metal's p."}, "notes": ["Our DFT code projects the states on free atoms' orbitals, made orthogonal by Löwdin's method, and our own script averages over energy, so counts and shares are approximate.", "A shell's centre is the mean energy of the middle 80% of its filled states, over all its element's atoms, and its marks are the means around their 10% and 90% points. Its count includes its share of the bonds, so a formally empty shell has one too.", "Energies are from the Fermi level, and states are counted down to −12 eV, or −17 for Ba 5p, Ga 4s and Ga 4p. A shell may have gaps between its marks, so its centre is a mean and needn't be a level. Weight in a distant band can pull a mark far out, and the centre too.", "Densities of states are of both spins, and are converged to about 5%, except beside narrow peaks and in dips. Those at the Fermi level are averaged over about 0.1 eV, so beside a steep edge they take in its tail.", "The rest of the states lies in shells that aren't named, such as most elements' outer s, or in no orbital, as between the atoms. Most metals' empty p shells aren't projected on, so their neighbours' counts and shares take in part of that weight.", "The empty d shell of Ba is projected on for the shares, and not for the counts.", "The d shell of Ba is wide enough to take in part of the neighbours' states, so its weight at the Fermi level can be too high.", "These states are calculated without spin–orbit coupling, which would split Ba 5p."], "values": {"filled_shells": {"Ba 5p": {"electrons_per_atom": 6.0, "centre_eV": -13.6, "lower_mark_eV": -13.7, "upper_mark_eV": -13.1}, "Ag 4d": {"electrons_per_atom": 9.8, "centre_eV": -4.86, "lower_mark_eV": -5.8, "upper_mark_eV": -3.9}, "Ga 4s": {"electrons_per_atom": 1.5, "centre_eV": -6.3, "lower_mark_eV": -8.2, "upper_mark_eV": -1.8}, "Ga 4p": {"electrons_per_atom": 2.7, "centre_eV": -2.38, "lower_mark_eV": -5.9, "upper_mark_eV": -0.3}}, "states_at_the_fermi_level_per_eV_per_atom": 0.43, "mean_states_per_eV_per_atom_in_ranges_from_the_fermi_level": {"−1.5 to 0 eV": 0.42, "−0.3 to 0 eV": 0.47, "0 to 0.3 eV": 0.39, "0 to 1.5 eV": 0.38}, "shares_at_the_fermi_level_percent": {"Ga 4p": 46, "Ba 5d": 19, "Ag 4d": 9, "Ga 4s": 4, "the rest": 22}, "states_at_the_fermi_level_per_eV_per_atom_of_its_element": {"Ba 5d": 0.65, "Ag 4d": 0.062, "Ga 4s": 0.069, "Ga 4p": 0.79}}, "structure": {"cell": {"a": 4.338, "b": 7.543, "c": 10.48}, "sites": [["Ba", "2a", 0, 0, 0], ["Ag", "2d", 0.5, 0, 0.5], ["Ag", "8l", 0, 0.1842, 0.3528], ["Ga", "4j", 0.5, 0, 0.2514]], "relaxed_in": "r²SCAN", "starting_structure": "a calculated one from the Alexandria database"}, "ground_state": {"method": "r²SCAN", "program": "our DFT code", "energy_above_hull_meV_per_atom": 77, "magnetic_order": "none"}, "notes_on_the_results": {"notes": ["Within 1.5 eV of the Fermi level the density of states, per eV and atom and averaged over about 0.1 eV, is highest (0.55) at −0.30 eV. Within 1.5 eV of the Fermi level it is lowest (0.23) at the lower end of that range."]}, "run_times": {"this_property": ["Our DFT code, r²SCAN single point with density of states, 2 runs (8 atoms, 10×10×10 k-mesh, 18×18×18 k-mesh for the density of states): 90 s to 1.7 min each on 16 vCPUs (Intel Xeon).", "Of these, the runs added for the analysis of the shells (methods run: r²SCAN) used 24 vCPU-minutes.", "Of these, the runs added for the analysis of the Fermi level (methods run: r²SCAN) used 27 vCPU-minutes.", "A calculation may also rest on runs that weren't added for it."]}}